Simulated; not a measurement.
{"material": "GaN with Zn on 37.5% of the cation sites and W on 12.5% of the cation sites, stress-free", "wanted": "its permittivity, stiffness and piezoelectric constants", "series": ["GaN with 3n Zn on cation sites and n W on cation sites, in a cell of 48 formula units, stress-free: the number n changes"], "method": "Plane-wave PAW DFT in our DFT code, at 0 K, in a neutral periodic cell of 48 formula units, Ga24Zn18W6N48, with a smooth cutoff centred at 570 eV (510 in HSE06). Structures were searched with the learned potential PET-MAD, and relaxed on the forces of r²SCAN+rVV10. The cations are in one fixed quasi-random arrangement. The cell's a and c are relaxed, and it keeps its hexagonal shape. Values in r²SCAN, PBEsol, LDA and HSE06 are each relaxed again in that functional, on its own lattice. Gaps are between the last filled and the first empty level on four k-points that include Γ, after a search for lower electronic states. Optical permittivities and Born charges are by perturbation theory, on k-points that our DFT code refines. The ions' harmonic response, the stiffness and the Berry phases are by finite differences on a shifted 2×2×2 k-mesh, and in HSE06 on those four points.", "definitions": "Permittivities are relative and at fixed strain, stiffnesses are at fixed field, and piezoelectric constants are the proper ones. All are those of one domain, with no part from moving walls, hopping defects or a change of phase. Axis 3 is c, from a cation to the anion that it bonds along c, and the tensors are averaged about it. d33f = e33/C33 and e31f = e31 − e33·C13/C33 are a clamped film's, kt² = e33²/(e33² + ε₀·ε33·C33), and the sound speed is the longitudinal one at open circuit. The effective polar frequency is that at which one vibration with all the Born charges' strength would give the ions' part of the permittivity. The shifts are means along axis 3, for a field or a strain along it, and linearity is tested only there. Coordinations are Hoppe's effective ones.", "known_errors": ["Mean errors of r²SCAN+rVV10 against measurements at room temperature, with marks that were set beforehand: undoped wurtzites' stiffness, 5% on 15 values (mark 10%); undoped wurtzites' piezoelectric constants, 17% on 6 values (mark 20%); undoped wurtzites' static permittivity, 8% on 5 values (mark 15%); d33 in wurtzite alloys other than AlScN, 57% on 4 values (mark 30%), which misses; their gain in d33, 37% on 6 changes with doping (mark 50%); wurtzites' optical permittivity, 12% on 11 values (mark 10%) and 37% on 5 changes with doping (mark 50%), which misses.", "For GaN alone, the sizes were off by these amounts: static permittivity +0 to +1% (2 values); stiffness −2 to +5% (5 values); optical permittivity +1% (1 value).", "Most alloys' measured values are films' or resonators', and laboratories differ by up to about half, so that error may not all be the method's. Strained films, GaN's piezoelectric constants and hosts other than AlN, GaN and ZnO weren't checked against measurements.", "Against denser k-meshes, in three alloys, the semilocal permittivities, stiffnesses and e33 moved by 0.2% at most, and the shears' e by under 2%.", "In 8 polar cells VASP, along our DFT code's patterns of shifts, differed on average by 12.6% in the ions' part of ε33, 1.2% in e33 and 0.3% in C33.", "In 12 nitride alloys, the standard deviation between two or three quasi-random arrangements was 0 to 8% in e33, 1 to 12% in d33f and 0 to 5% in ε33."], "phases": {"wurtzite": {"static_permittivity_33": {"HSE06": 16.36}, "static_permittivity_11": {"HSE06": 12.56}, "optical_permittivity_33": {"HSE06": 6.3}, "optical_permittivity_11": {"HSE06": 5.95}, "e33_C_per_m2": {"HSE06": 0.57}, "e31_C_per_m2": {"HSE06": -0.2}, "e15_C_per_m2": {"HSE06": -0.11}, "d33_pm_per_V": {"HSE06": 3.3}, "d31_pm_per_V": {"HSE06": -1.3}, "d15_pm_per_V": {"HSE06": -1.6}, "d33f_pm_per_V": {"HSE06": 2.44}, "e31f_C_per_m2": {"HSE06": -0.4}, "thickness_coupling_kt2_percent": {"HSE06": 0.9}, "C33_GPa": {"HSE06": 232}, "C11_GPa": {"HSE06": 263}, "C12_GPa": {"HSE06": 111}, "C13_GPa": {"HSE06": 82}, "C44_GPa": {"HSE06": 67}, "sound_speed_along_c_km_per_s": {"HSE06": 5.96}, "gap_eV": {"r²SCAN+rVV10": 0.03, "r²SCAN": 0.12, "PBEsol": 0.01, "LDA": 0.02, "HSE06": 0.94}, "lattice_constants_A": {"r²SCAN+rVV10": [3.245, 5.228], "r²SCAN": [3.255, 5.255], "PBEsol": [3.244, 5.239], "LDA": [3.208, 5.188], "HSE06": [3.264, 5.258]}, "no_value": {"r²SCAN+rVV10": "Its gap is under 0.3 eV, so no response was calculated.", "r²SCAN": "Its gap is under 0.3 eV, so no response was calculated.", "PBEsol": "Its gap is under 0.3 eV, so no response was calculated.", "LDA": "Its gap is under 0.3 eV, so no response was calculated."}, "what_explains_them_in_r²SCAN+rVV10": {"c_over_a": 1.611, "mean_u": 0.3803, "least_and_most_buckling_of_a_column_A": [0.47, 0.73], "volume_per_cation_site_A3": 23.84, "density_g_per_cm3": 6.712, "by_element": {"Ga": {"coordination": 3.7, "bond_A": 1.935, "bader_charge_e": 1.66}, "Zn": {"coordination": 3.6, "bond_A": 2.004, "bader_charge_e": 1.12}, "W": {"coordination": 3.9, "bond_A": 1.877, "bader_charge_e": 2.44}, "N": {"coordination": 3.7, "bond_A": 1.951, "bader_charge_e": -1.55}}, "largest_shear_stress_that_the_held_shape_leaves_GPa": 0.4}}}, "changes": {"from": "GaN, stress-free", "the wurtzite phase's static permittivity along c": {"HSE06": 6.08, "methods_agree_on_the_sign": "only one method"}, "the wurtzite phase's e33, in C/m²": {"HSE06": -0.2, "methods_agree_on_the_sign": "only one method"}, "the wurtzite phase's d33 with its plane clamped, in pm/V": {"HSE06": 0.52, "methods_agree_on_the_sign": "only one method"}, "the wurtzite phase's thickness coupling kt², in %": {"HSE06": -0.7, "methods_agree_on_the_sign": "only one method"}, "the wurtzite phase's C33, in GPa": {"HSE06": -169, "methods_agree_on_the_sign": "only one method"}}, "r²SCAN+rVV10_structure_of_the_wurtzite_phase": {"cell_A": [[9.735, 0.0, 0.0], [0.0, 11.241, 0.0], [0.0, 0.0, 10.457]], "fractional_positions": {"Ga": "0.9997 0.0028 0.0100; 0.1582 0.2481 0.0015; 0.9964 0.9999 0.4914; 0.1636 0.2431 0.4908; 0.9922 0.1664 0.7550; 0.1595 0.4215 0.7479; 0.9994 0.6803 0.2569; 0.9909 0.5050 0.4978; 0.9893 0.6653 0.7556; 0.3383 0.1632 0.2519; 0.5153 0.4127 0.2492; 0.5064 0.2479 0.4734; 0.4943 0.9137 0.2544; 0.5146 0.9120 0.7481; 0.8363 0.2558 0.0085; 0.6672 0.9993 0.4955; 0.8330 0.2517 0.4989; 0.6807 0.1589 0.7481; 0.8376 0.4145 0.7528; 0.6862 0.5102 0.0072; 0.8421 0.9101 0.2505; 0.6701 0.5047 0.4849; 0.8291 0.7471 0.4971; 0.6673 0.6770 0.7528", "Zn": "0.9853 0.1610 0.2555; 0.9902 0.5072 0.9990; 0.1516 0.7449 0.0144; 0.1653 0.9164 0.2608; 0.1613 0.7503 0.4908; 0.3308 0.9774 0.0151; 0.5077 0.2430 0.0124; 0.3362 0.9956 0.4770; 0.5125 0.7415 0.0119; 0.3314 0.6927 0.2717; 0.3449 0.5061 0.4839; 0.5010 0.7526 0.4991; 0.3347 0.6764 0.7340; 0.6723 0.1718 0.2513; 0.8240 0.4136 0.2550; 0.8352 0.7422 0.0074; 0.6610 0.6727 0.2545; 0.8275 0.9080 0.7456", "W": "0.1654 0.4161 0.2503; 0.1610 0.9179 0.7424; 0.3317 0.1685 0.7469; 0.4998 0.4164 0.7462; 0.3327 0.4962 0.9961; 0.6686 0.0001 0.9996", "N": "0.9974 0.9988 0.1884; 0.1715 0.2587 0.1859; 0.9970 0.1676 0.4511; 0.1571 0.4114 0.4309; 0.0026 0.0026 0.6945; 0.1690 0.2486 0.6912; 0.9999 0.1683 0.9387; 0.1747 0.4123 0.9339; 0.0168 0.4960 0.1935; 0.1618 0.7495 0.1957; 0.9917 0.6628 0.4402; 0.1603 0.9225 0.4615; 0.0003 0.4979 0.6869; 0.1549 0.7590 0.7040; 0.9997 0.6660 0.9327; 0.1583 0.9250 0.9202; 0.3355 0.0055 0.1952; 0.4931 0.2520 0.1946; 0.3335 0.1756 0.4422; 0.5091 0.4131 0.4367; 0.3345 0.0053 0.7067; 0.5007 0.2490 0.6971; 0.3246 0.1768 0.9192; 0.4995 0.4198 0.9279; 0.3296 0.4894 0.1789; 0.4947 0.7579 0.1915; 0.3299 0.6684 0.4572; 0.5092 0.9230 0.4356; 0.3389 0.4894 0.6981; 0.5048 0.7547 0.6971; 0.3283 0.6458 0.9426; 0.5106 0.9257 0.9356; 0.6693 0.9953 0.1759; 0.8346 0.2530 0.1850; 0.6718 0.1661 0.4467; 0.8329 0.4150 0.4498; 0.6641 0.0038 0.6848; 0.8348 0.2506 0.6915; 0.6721 0.1629 0.9362; 0.8293 0.4120 0.9347; 0.6617 0.5009 0.1840; 0.8357 0.7504 0.1945; 0.6689 0.6644 0.4470; 0.8329 0.9170 0.4393; 0.6581 0.4934 0.6936; 0.8330 0.7427 0.6845; 0.6680 0.6606 0.9323; 0.8287 0.9299 0.9417"}}, "run_times": ["one phase's search with PET-MAD, and its r²SCAN+rVV10 relaxations in our DFT code, 2 runs (96 atoms): 148 to 294 s each on 8 vCPUs (AMD EPYC, Intel Xeon).", "r²SCAN+rVV10 relaxations and responses to fields and strains, for 1 phase, in our DFT code (96 atoms): 580 s on 16 vCPUs (AMD EPYC).", "the phases relaxed again in r²SCAN, in our DFT code, with steps from PET-MAD (96 atoms): 129 s on 8 vCPUs (AMD EPYC).", "r²SCAN relaxations and responses to fields and strains, for 1 phase, in our DFT code (96 atoms): 88 s on 16 vCPUs (AMD EPYC).", "the phases relaxed again in PBEsol, in our DFT code, with steps from PET-MAD (96 atoms): 152 s on 8 vCPUs (Intel Xeon).", "PBEsol relaxations and responses to fields and strains, for 1 phase, in our DFT code (96 atoms): 50 s on 16 vCPUs (Intel Xeon).", "the phases relaxed again in LDA, in our DFT code, with steps from PET-MAD (96 atoms): 291 s on 8 vCPUs (Intel Xeon).", "LDA relaxations and responses to fields and strains, for 1 phase, in our DFT code (96 atoms): 136 s on 16 vCPUs (Intel Xeon).", "HSE06 relaxations and responses to fields and strains, for 1 phase, in our DFT code (96 atoms): 293 s on one H100."]}